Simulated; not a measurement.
{"formula": "CuInHfS4", "space_group": "Imma", "property": "self-trapping of a carrier as a small polaron", "of": {"carrier": "electron"}, "method": {"name": "r²SCAN supercell at one k-point, searched from several distortions in PBEsol, with the carrier's self-interaction avoided by taking its energy from an orbital of the distorted, neutral cell and its forces from a run with a twentieth of it", "program": "VASP 6.6.1, with our DFT code for the permittivities", "known_error": "In 34 cases in oxides and halides, of which only three were free holes, it agreed with measurement on whether a carrier traps itself."}, "notes": ["A starting distortion around a single atom was calculated for Hf and In, and for no other element.", "Only a few of the crystal's bonds and sites were distorted, so a trap elsewhere isn't ruled out.", "The values leave out spin–orbit coupling.", "The remaining notes are on the crystal's structure and ground state.", "r²SCAN puts Cu's and Ag's filled d levels too high, so such a compound's gap is typically 0.6 to 1.1 eV too narrow, and can close."], "structure": {"cell": {"a": 7.321, "b": 7.398, "c": 10.643}, "sites": [["Cu", "4e", 0, 0.25, 0.6203], ["In", "4a", 0, 0, 0], ["Hf", "4c", 0.25, 0.25, 0.25], ["S", "8h", 0, 0.0093, 0.2546], ["S", "8i", 0.2469, 0.25, 0.0085]], "relaxed_in": "r²SCAN", "starting_structure": "a calculated one from the Alexandria database"}, "values": {"trapping_energy_eV": 0.0}, "ground_state": {"method": "r²SCAN", "program": "our DFT code", "energy_above_hull_meV_per_atom": 26, "magnetic_order": "none"}, "notes_on_the_results": {"notes": ["The supercell has 56 atoms, and its images lie 10.4 Å apart. In that cell, at one mean-value k-point, away from Γ, VASP relaxed three starting distortions with PBEsol, in which none bound the electron, and then the likeliest of them with r²SCAN. In r²SCAN, at that k-point, the undistorted cell's lowest empty orbital is 62% on Hf, 14% on S, 13% on Cu and 10% on In, counting only what lies within spheres about the atoms, which would miss much of it if it is s-like.", "No self-trapped electron was found. From the likeliest starting structure it spread too far to count as localised in both functionals, even when the forces that it exerts on the atoms were artificially increased. So the trapping energy is given as 0. A large polaron, wider than the cell, isn't ruled out."]}, "run_times": {"this_property": ["Our DFT code, r²SCAN single point (14 atoms, 45 k-points): 16 s on 4 vCPUs (Intel Xeon).", "Our DFT code, r²SCAN DFPT permittivity and Born charges with their ground state (14 atoms, 3×3×3 k-mesh): 4.8 min on 16 vCPUs (Intel Xeon).", "Our DFT code, r²SCAN DFPT Γ-point phonons with their ground state (14 atoms, 3×3×3 k-mesh): 13 min on 16 vCPUs (Intel Xeon)."]}}